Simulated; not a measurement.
{"material": "amorphous Ge₆Se₉₄", "nominal_atomic_percent": {"Ge": 6.0, "Se": 94.0}, "how_its_cells_were_made": "A learned potential (a NEP) cooled 6 melts of about 100 atoms (starting temperature 1200 K) at 0.7 K/ps, under 0.3 GPa, and another, PET-MAD, annealed them. VASP, in r²SCAN+rVV10 without spin, then relaxed each glass's atoms and volume at 0 K. The melts were cooled under a load, which was chosen to bring six trial glasses near their measured densities. So fast a quench leaves more disorder than a real glass has, and the composition may really crystallise or unmix.", "cell": "Number 2 of 6. One cell's values scatter about the glass's.", "atoms_in_the_cell": {"Ge": 6, "Se": 94}, "structure": {"method": "A learned potential's quench, last relaxed in r²SCAN+rVV10 by our DFT code.", "cubic_cell_side_angstrom": 14.677, "positions_angstrom": {"Ge": [[12.35, 3.13, 2.05], [13.81, 0.78, 0.82], [2.87, 5.55, 7.32], [12.09, 9.96, 5.32], [4.36, 2.42, 12.24], [3.64, 5.16, 14.35]], "Se": [[5.9, 0.29, 10.18], [3.72, 1.11, 10.33], [3.15, 8.05, 4.62], [4.15, 6.04, 5.37], [7.47, 0.89, 13.5], [12.02, 7.75, 6.2], [8.57, 7.66, 7.39], [2.83, 7.99, 11.99], [4.61, 11.96, 10.64], [7.31, 10.27, 1.83], [6.04, 5.94, 2.13], [4.65, 6.97, 13.12], [10.76, 10.5, 3.39], [14.68, 0.98, 13.31], [10.59, 13.08, 10.09], [8.12, 7.8, 5.07], [10.16, 12.86, 6.02], [14.01, 5.81, 10.92], [13.18, 10.32, 11.23], [11.15, 7.47, 13.16], [9.23, 5.82, 4.38], [8.47, 2.75, 14.3], [13.33, 7.1, 9.08], [3.0, 10.98, 2.6], [9.54, 13.36, 1.42], [14.64, 8.87, 3.17], [1.36, 11.24, 13.96], [0.51, 11.06, 8.25], [9.94, 13.85, 12.14], [11.57, 1.06, 7.7], [0.55, 6.95, 0.19], [14.07, 13.29, 1.77], [6.13, 12.46, 6.0], [6.53, 7.31, 8.43], [8.23, 11.82, 0.29], [12.03, 5.34, 1.29], [13.43, 12.59, 12.11], [14.33, 10.58, 4.78], [13.22, 6.37, 4.62], [8.38, 2.29, 2.08], [8.74, 8.36, 1.77], [2.4, 12.97, 12.73], [12.42, 14.48, 9.57], [2.15, 14.58, 4.08], [9.48, 6.1, 12.41], [13.73, 3.68, 10.0], [12.69, 8.84, 1.82], [8.64, 9.63, 11.27], [13.63, 5.35, 14.24], [2.12, 0.2, 14.01], [2.47, 3.69, 12.9], [14.58, 2.43, 2.36], [11.28, 11.15, 7.21], [10.38, 9.79, 12.8], [0.72, 10.31, 10.48], [1.83, 7.45, 8.33], [6.19, 3.78, 11.58], [1.17, 3.94, 6.86], [7.74, 0.13, 2.22], [7.38, 12.16, 8.0], [0.94, 13.35, 8.42], [3.95, 14.61, 2.58], [7.58, 4.23, 4.79], [12.82, 4.18, 5.34], [6.29, 4.97, 8.0], [5.14, 1.0, 14.0], [5.96, 10.21, 5.36], [3.77, 9.63, 6.19], [12.52, 13.7, 3.48], [11.11, 7.75, 9.64], [5.88, 10.75, 9.1], [1.1, 3.08, 9.07], [13.82, 13.74, 5.45], [11.08, 3.15, 4.06], [6.68, 9.71, 12.63], [13.51, 1.19, 6.43], [13.2, 9.54, 14.36], [3.49, 8.33, 9.75], [3.18, 13.47, 7.57], [9.94, 5.81, 10.0], [4.82, 12.43, 2.88], [11.59, 1.5, 0.5], [7.63, 6.77, 0.5], [4.24, 4.6, 9.02], [11.72, 12.92, 13.58], [6.05, 11.93, 12.56], [2.96, 0.64, 6.17], [5.37, 4.05, 0.93], [7.26, 1.52, 7.21], [2.22, 5.83, 1.43], [8.77, 3.05, 6.52], [8.92, 11.54, 4.55], [3.07, 10.11, 0.42], [7.07, 2.37, 9.77]]}}, "density": {"method": "The volume that VASP's r²SCAN+rVV10 gave after the learned potential's quench.", "known_error": "It was about 4% under the measured density in 32 chalcogenide glasses and films.", "g_per_cm3": 4.13}, "thermal_conductivity": {"method": "Calculated by the harmonic theory of Allen and Feldman, in r²SCAN+rVV10 without spin, by our plane-wave PAW DFT code. That relaxed the cell's atoms again at its volume, to 0.003 eV/Å, and found its force constants by perturbation theory, at 300 eV and Γ. They were interpolated to 4×4×4 wavevectors. The long-ranged forces of the Born charges are left out in this cell, where the filled and empty levels at that k-point, which may be a defect's, lie within 0.5 eV, and the levels there are smeared by 0.05 eV. A mode's diffusivity sums its couplings to the others by the heat flux, and we gave that sum's delta function a Gaussian's standard deviation of 0.35 meV, which is four spacings of the lower half of the modes. The modes have Bose–Einstein statistics, and the structure is frozen at every temperature. Anharmonicity, the long free paths of sound waves, any electrons' heat and a film's interfaces are left out.", "known_error": "It usually reads low, and it failed its check on changes. For about 35 chalcogenide glasses and films at room temperature, it gave a median of about 0.75 of the measured value, and 0.6 to 1.15 for eight in ten. Most bulk selenides read about 0.7, as did Ge₂Sb₂Te₅, the best-measured film, while one laboratory's films and two Te-rich glasses mostly read high. It followed the changes among bulk Ge–Ga–Se glasses, but among like tellurides it did worse than assuming none. Other temperatures are unchecked, and many such glasses soften or crystallise below 600 K.", "at_300_k_w_per_m_k": 0.119, "along_x_y_and_z_at_300_k_w_per_m_k": [0.113, 0.118, 0.126], "by_temperature_w_per_m_k": {"100 K": 0.11, "150 K": 0.115, "200 K": 0.117, "250 K": 0.118, "300 K": 0.119, "400 K": 0.119, "500 K": 0.12, "600 K": 0.12}}, "run_times": ["r²SCAN+rVV10 relaxation, perturbation theory and Allen–Feldman sums in our DFT code (100 atoms): 1,291 s on 16 vCPUs (AMD EPYC)."]}